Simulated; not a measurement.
{"formula": "C10H10N4O", "space_group": "Cc", "property": "orbital make-up of the electronic states", "method": {"name": "r²SCAN+rVV10, with Löwdin's projections of the states", "program": "our DFT code", "known_error": "In our tests on 61 crystals, our DFT code and VASP agreed within 0.05 eV on a centre and 1 point on a share nine times in ten, but another choice of orbitals often changes a share by 10 to 60% of itself, and typically moves a centre by 0.1 eV, or by 0.3 for an early metal's d and 0.7 for a metal's p."}, "notes": ["Our DFT code projects the states on free atoms' orbitals, made orthogonal by Löwdin's method, and our own script averages over energy, so counts and shares are approximate.", "A shell's centre is the mean energy of the middle 80% of its filled states, over all its element's atoms, and its marks are the means around their 10% and 90% points. Its count includes its share of the bonds, so a formally empty shell has one too.", "What a shell has below the lowest energy that is counted, as in the 2s bands of N, O and F, is left out, so its count can be short.", "Energies are from the valence-band top, and states are counted down to −12 eV. A shell may have gaps between its marks, so its centre is a mean and needn't be a level. Weight in a distant band can pull a mark far out, and the centre too.", "The shares of the highest filled and the lowest empty state are means over any states that are degenerate with them. Those within 0.3 eV can differ, since a flatter band nearby can outweigh that state.", "The rest of the states lies in shells that aren't named, such as most elements' outer s, or in no orbital, as between the atoms.", "The remaining notes are on the crystal's structure and ground state.", "In a crystal of molecules, the gap in r²SCAN+rVV10 was typically 35 to 45% narrower than by G₀W₀ in our tests."], "structure": {"cell": {"a": 4.47, "b": 22.922, "c": 9.219, "beta": 98.49}, "sites": [["C", "4a", 0, 0.0143, 0], ["C", "4a", 0.0055, 0.0911, 0.1785], ["C", "4a", 0.1099, 0.0374, 0.1371], ["C", "4a", 0.1042, 0.3798, 0.9845], ["C", "4a", 0.1761, 0.4016, 0.4468], ["C", "4a", 0.2295, 0.3167, 0.1729], ["C", "4a", 0.2831, 0.3292, 0.0258], ["C", "4a", 0.2846, 0.4553, 0.4051], ["C", "4a", 0.2894, 0.3785, 0.5835], ["C", "4a", 0.4374, 0.1307, 0.845], ["H", "4a", 0.0839, 0.0275, 0.4689], ["H", "4a", 0.0906, 0.1103, 0.2839], ["H", "4a", 0.0865, 0.4035, 0.8822], ["H", "4a", 0.2036, 0.4728, 0.2971], ["H", "4a", 0.2731, 0.2652, 0.3606], ["H", "4a", 0.2096, 0.3365, 0.6159], ["H", "4a", 0.2307, 0.1049, 0.8217], ["H", "4a", 0.2775, 0.0132, 0.2104], ["H", "4a", 0.3812, 0.1719, 0.8937], ["H", "4a", 0.4885, 0.2474, 0.2184], ["O", "4a", 0.1098, 0.2414, 0.5059], ["N", "4a", 0.0315, 0.3573, 0.2036], ["N", "4a", 0.3479, 0.2747, 0.2617], ["N", "4a", 0.4571, 0.3013, 0.9436], ["N", "4a", 0.4591, 0.103, 0.5894]], "relaxed_in": "r²SCAN+rVV10", "starting_structure": "a measured one from the Crystallography Open Database"}, "values": {"filled_shells": {"C 2p": {"electrons_per_atom": 2.7, "centre_eV": -5.08, "lower_mark_eV": -9.6, "upper_mark_eV": -1.2}, "H 1s": {"electrons_per_atom": 0.6, "centre_eV": -6.29, "lower_mark_eV": -10.0, "upper_mark_eV": -3.2}, "O 2p": {"electrons_per_atom": 4.4, "centre_eV": -3.85, "lower_mark_eV": -7.7, "upper_mark_eV": -0.2}, "N 2p": {"electrons_per_atom": 3.3, "centre_eV": -5.18, "lower_mark_eV": -9.6, "upper_mark_eV": -0.8}}, "shares_within_0.3_eV_of_the_valence_band_top_percent": {"O 2p": 51, "N 2p": 31, "C 2p": 6, "H 1s": 1, "the rest": 11}, "shares_within_0.3_eV_of_the_conduction_band_bottom_percent": {"N 2p": 53, "C 2p": 22, "O 2p": 21, "the rest": 3}, "shares_of_the_highest_filled_state_percent": {"O 2p": 54, "N 2p": 30, "C 2p": 5, "the rest": 11}, "shares_of_the_lowest_empty_state_percent": {"N 2p": 54, "C 2p": 24, "O 2p": 19, "the rest": 2}}, "ground_state": {"method": "r²SCAN+rVV10", "program": "our DFT code", "energy_above_hull_meV_per_atom": 303, "magnetic_order": "none"}, "notes_on_the_results": {"notes": ["The remaining notes are on the crystal's structure and ground state.", "Its volume ends 5% smaller than in the measured structure from which it began. The calculation leaves out thermal and zero-point expansion."]}, "run_times": {"this_property": ["Our DFT code, r²SCAN+rVV10 single point with density of states (50 atoms, 108 k-points, 1,014-point k-mesh for the density of states): 4.3 min on 16 vCPUs (AMD EPYC)."]}}